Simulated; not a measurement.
{"formula": "MgSnO3", "space_group": "R-3", "property": "surface energy and band edges", "of": {"face": "(1 0 -1 4)", "termination": "half a plane of O, with 2 O at 0.81 Å and MgSn at 1.14 Å beneath it as cut"}, "method": {"name": "r²SCAN on a slab, with HSE06 for the band edges that are marked so", "program": "dft", "known_error": "In our tests on ten faces, ionisation energies were on average 0.4 eV off in HSE06 and 0.8 in r²SCAN, and up to 1.1 and 1.7 too low (MgO), and seven faces' affinities 0.3 and 0.4 eV off on average, and up to 0.9 and 1.2; the surface energy is untested."}, "notes": ["The band edges are the crystal's own, and leave out the face's states in the gap.", "The cut leaves half of one plane on each side, and a face that ends in a whole plane can have very different values.", "The cut breaks 14.8 Mg–O (2.06 to 2.19 Å) and 4.9 Sn–O (2.13 Å) bonds per nm², for the two new faces together.", "The slab is bare and stoichiometric. A learned potential (PET-OMat) chose its cut and starting positions, from which r²SCAN relaxed it, with its middle held. A reconstruction may have been missed.", "The values leave out spin–orbit coupling.", "The remaining notes are on the crystal's structure and ground state.", "The gap in r²SCAN is typically 20 to 30% too narrow, by our tests."], "structure": {"cell": {"a": 5.265, "c": 14.102}, "sites": [["Mg", "6c", 0, 0, 0.1435], ["Sn", "6c", 0, 0, 0.3523], ["O", "18f", 0.0056, 0.3031, 0.2512]], "relaxed_in": "r²SCAN", "starting_structure": "a calculated one from the Materials Project", "slab": {"atoms": 60, "thickness_A": 16.7, "surface_cell": {"a": 5.27, "b": 7.69, "gamma": 90.0}}}, "values": {"surface_energy_J_per_m2": 1.31, "ionisation_energy_eV": 7.95, "electron_affinity_eV": 4.41, "ionisation_energy_hse06_eV": 8.68, "electron_affinity_hse06_eV": 4.17, "gap_at_face_eV": 2.58, "filled_surface_states_above_valence_top_eV": 0.96, "tensile_surface_stress_averaged_over_directions_N_per_m": 1.8, "outer_atoms_move_out_from_slab_middle_A": {"O": -0.02}}, "ground_state": {"method": "r²SCAN", "program": "dft", "energy_above_hull_meV_per_atom": 9, "magnetic_order": "none"}, "run_times": {"this_property": ["The learned potential PET-OMat, first guess at the structure, which DFT may not use (10 atoms): 12 s on 4 vCPUs (AMD EPYC).", "The learned potential PET-OMat, screening and relaxations of candidate slabs, 3 runs (at most 128 atoms): from 52 s (1 face) to 5.5 min (14 faces) on 16 vCPUs (AMD EPYC), summing to 8.2 min.", "r²SCAN relaxation in a fixed cell, 3 runs (cell with vacuum, 5 steps): from 15 s (30 atoms, 16 k-points) to 87 s (40 atoms, 12 k-points) on 4 vCPUs (Intel Xeon), summing to 2.4 min.", "r²SCAN single point, 4 runs: from 5 s (10 atoms, 108 k-points) to 12 s (30 atoms, 16 k-points, cell with vacuum) on 4 vCPUs, summing to 34 s.", "r²SCAN single point, 2 runs (cell with vacuum): 10 s (30 atoms, 16 k-points) and 12 s (40 atoms, 12 k-points) on 16 vCPUs (AMD EPYC).", "r²SCAN relaxation in a fixed cell, 3 runs (cell with vacuum): from 18 s (50 atoms, 16 k-points, 5 steps) to 39 s (60 atoms, 12 k-points, 6 steps) on 16 vCPUs (AMD EPYC), summing to 79 s.", "r²SCAN single point, 3 runs (cell with vacuum): from 12 s to 17 s (both of those: 50 atoms, 16 k-points) on 16 vCPUs (AMD EPYC), summing to 43 s.", "r²SCAN single point, 3 runs (cell with vacuum): from 13 s (30 atoms, 9 k-points) to 24 s (40 atoms, 6 k-points) on 4 vCPUs (AMD EPYC), summing to 54 s.", "r²SCAN single point with band energies, 3 runs (cell with vacuum): from 17 s (50 atoms, 16 k-points, bands at 14 k-points) to 53 s (60 atoms, 12 k-points, bands at 29 k-points) on 16 vCPUs (AMD EPYC), summing to 1.8 min.", "r²SCAN single point with band energies (10 atoms, 4×4×4 k-mesh, bands at 1 k-point): 6 s on 4 vCPUs (AMD EPYC).", "HSE06 single point with band energies (10 atoms, 4×4×4 k-mesh, bands at 2 k-points): 12 s on 16 vCPUs (AMD EPYC).", "HSE06 single point, 3 runs (cell with vacuum): from 23 s (30 atoms, 9 k-points) to 49 s (40 atoms, 6 k-points) on 16 vCPUs (AMD EPYC), summing to 1.7 min.", "Together these used 4.1 vCPU-hours.", "These runs were for 3 cuts of its faces together."]}}